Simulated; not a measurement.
{"formula": "CaNb(BO3)2", "space_group": "R-3", "property": "orbital make-up of the electronic states", "method": {"name": "r²SCAN, with Löwdin's projections of the states", "program": "our DFT code", "known_error": "In our tests on 61 crystals, our DFT code and VASP agreed within 0.05 eV on a centre and 1 point on a share nine times in ten, but another choice of orbitals often changes a share by 10 to 60% of itself, and typically moves a centre by 0.1 eV, or by 0.3 for an early metal's d and 0.7 for a metal's p."}, "notes": ["Our DFT code projects the states on free atoms' orbitals, made orthogonal by Löwdin's method, and our own script averages over energy, so counts and shares are approximate.", "A shell's centre is the mean energy of the middle 80% of its filled states, over all its element's atoms, and its marks are the means around their 10% and 90% points. Its count includes its share of the bonds, so a formally empty shell has one too.", "What a shell has below the lowest energy that is counted, as in the 2s bands of N, O and F, is left out, so its count can be short.", "Energies are from the valence-band top, and states are counted down to −12 eV. A shell may have gaps between its marks, so its centre is a mean and needn't be a level. Weight in a distant band can pull a mark far out, and the centre too.", "The shares of the highest filled and the lowest empty state are means over any states that are degenerate with them. Those within 0.3 eV can differ, since a flatter band nearby can outweigh that state.", "The rest of the states lies in shells that aren't named, such as most elements' outer s, or in no orbital, as between the atoms. Most metals' empty p shells aren't projected on, so their neighbours' counts and shares take in part of that weight.", "The empty d shell of Ca is projected on for the shares, and not for the counts.", "The d shell of Ca is wide enough to take in part of the neighbours' states, so its weight in the filled states can be too high.", "The remaining notes are on the crystal's structure and ground state.", "r²SCAN can choose the wrong magnetic order, or give one to a crystal that really has none."], "caution": "The crystal's structure or ground state is in some doubt; see the notes after the results.", "values": {"filled_shells": {"Nb 4d": {"electrons_per_atom": 2.8, "centre_eV": -5.11, "lower_mark_eV": -9.2, "upper_mark_eV": -0.1}, "B 2p": {"electrons_per_atom": 1.0, "centre_eV": -7.66, "lower_mark_eV": -8.7, "upper_mark_eV": -5.9}, "O 2p": {"electrons_per_atom": 5.0, "centre_eV": -5.96, "lower_mark_eV": -8.9, "upper_mark_eV": -3.9}}, "shares_within_0.3_eV_of_the_valence_band_top_percent": {"Nb 4d": 77, "O 2p": 17, "B 2p": 2, "Ca 3d": 1, "the rest": 3}, "shares_within_0.3_eV_of_the_conduction_band_bottom_percent": {"Nb 4d": 77, "O 2p": 15, "B 2p": 3, "Ca 3d": 1, "the rest": 4}, "shares_of_the_highest_filled_state_percent": {"Nb 4d": 76, "O 2p": 19, "B 2p": 2, "Ca 3d": 1, "the rest": 3}, "shares_of_the_lowest_empty_state_percent": {"Nb 4d": 83, "O 2p": 10, "B 2p": 3, "Ca 3d": 2, "the rest": 2}, "other_spins_edge_below_the_valence_band_top_eV": 3.35, "other_spins_edge_above_the_conduction_band_bottom_eV": 0.38, "top_and_bottom_have_opposite_spins": false}, "structure": {"cell": {"a": 4.891, "c": 16.04}, "sites": [["Ca", "3a", 0, 0, 0], ["Nb", "3b", 0, 0, 0.5], ["B", "6c", 0, 0, 0.2421], ["O", "18f", 0.0348, 0.2971, 0.2431]], "relaxed_in": "r²SCAN", "starting_structure": "a calculated one from the Open Quantum Materials Database"}, "ground_state": {"method": "r²SCAN", "program": "our DFT code", "energy_above_hull_meV_per_atom": 64, "magnetic_order": "ferromagnetic", "kind_of_order_is_decided_in_this_method": false}, "notes_on_the_results": {"notes": ["The remaining notes are on the crystal's structure and ground state.", "The magnetic order is undecided, since the lowest states are too close to rank with confidence.", "A distortion to a lower symmetry strains the crystal by up to 1.9% and shifts atoms by up to 0.03 Å, which is averaged out in the structure that is given.", "Without a U, the gap in r²SCAN of a compound with moments on an open d shell can be several times too narrow."]}, "run_times": {"this_property": ["Our DFT code, r²SCAN single point with density of states, 2 runs (10 atoms, 336 k-points, 2,310-point k-mesh for the density of states, spin-polarised): 62 to 67 s each on 16 vCPUs (AMD EPYC).", "Of these, the runs added for the analysis of the shells (methods run: r²SCAN) used 17 vCPU-minutes.", "Of these, the runs added for the analysis of the band edges (methods run: r²SCAN) used 18 vCPU-minutes.", "A calculation may also rest on runs that weren't added for it."]}}